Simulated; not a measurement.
{"formula": "K2BaMnBr6", "space_group": "P2_1/c", "property": "electric field gradients and quadrupole couplings", "method": {"name": "r²SCAN+U+rVV10 (U = 1.7 eV on Mn)", "program": "dft", "known_error": "In our tests on 74 crystals, none a known magnet or with a U, 83 quadrupole couplings lay typically 10% from the measured ones, but small ones can be far off, and in four salts with nearly degenerate d orbitals Fe's Mössbauer splittings were mostly 1.6 to 3 times too large."}, "notes": ["The gradients are for atoms at rest. Vzz is the tensor's principal value of largest size. A coupling is the size of eQVzz/h, for the isotope's tabulated quadrupole moment Q (Stone, IAEA, INDC(NDS)-0833, 2021). A site's number counts its element's sites in the structure's order.", "The gradients are those of the magnetic state, whose order, uneven filling of the orbitals or slight distortion can give a site a gradient or an asymmetry that the structure's symmetry forbids. Where it makes a site's atoms differ, the largest is given. An NQR line leaves out the hyperfine field of that order, which would split it.", "The remaining notes are on the crystal's structure and ground state.", "In our tests on five chlorides and bromides, the gap in r²SCAN with a U was up to 1.5 eV too narrow.", "r²SCAN+U+rVV10 can choose the wrong magnetic order, or give one to a crystal that really has none."], "caution": "Some of these results are doubtful; see the notes after them.", "structure": {"cell": {"a": 7.49, "b": 8.124, "c": 13.195, "beta": 123.15}, "sites": [["K", "4e", 0.2918, 0.0908, 0.7568], ["Ba", "2a", 0, 0, 0], ["Mn", "2d", 0.5, 0, 0.5], ["Br", "4e", 0.1481, 0.0385, 0.2744], ["Br", "4e", 0.265, 0.669, 0.0618], ["Br", "4e", 0.4072, 0.2105, 0.0656]], "relaxed_in": "r²SCAN+U+rVV10 (U = 1.7 eV on Mn)", "starting_structure": "a calculated one from the Alexandria database"}, "values": {"sites": {"K": {"Vzz_1e21_V_per_m2": -1.08, "asymmetry": 0.58, "isotope": "39K", "quadrupole_coupling_size_MHz": 1.57, "highest_NQR_line_MHz": 0.829}, "Ba": {"Vzz_1e21_V_per_m2": 1.23, "asymmetry": 0.96, "isotope": "137Ba", "quadrupole_coupling_size_MHz": 7.02, "highest_NQR_line_MHz": 4.02}, "Mn": {"Vzz_1e21_V_per_m2": -0.71, "asymmetry": 0.95, "isotope": "55Mn", "quadrupole_coupling_size_MHz": 5.69, "highest_NQR_line_MHz": 1.52}, "Br1": {"Vzz_1e21_V_per_m2": 12.4, "asymmetry": 0.28, "Vzz_axis": "towards a neighbouring Mn", "isotope": "79Br", "quadrupole_coupling_size_MHz": 92.8, "highest_NQR_line_MHz": 47.0}, "Br2": {"Vzz_1e21_V_per_m2": 12.1, "asymmetry": 0.07, "Vzz_axis": "towards a neighbouring Mn", "isotope": "79Br", "quadrupole_coupling_size_MHz": 90.3, "highest_NQR_line_MHz": 45.2}, "Br3": {"Vzz_1e21_V_per_m2": 12.1, "asymmetry": 0.21, "Vzz_axis": "towards a neighbouring Mn", "isotope": "79Br", "quadrupole_coupling_size_MHz": 90.4, "highest_NQR_line_MHz": 45.5}}}, "ground_state": {"method": "r²SCAN+U+rVV10", "program": "dft", "energy_above_hull_meV_per_atom": 58, "magnetic_order": "ferromagnetic", "kind_of_order_is_decided_in_this_method": false}, "notes_on_the_results": {"notes": ["By Löwdin's projections, Br1's p orbital along the axis of Vzz holds 1.81 electrons, and the two across it 1.91 each on average; Br2's p orbital along the axis of Vzz holds 1.81 electrons, and the two across it 1.91 each on average; Br3's p orbital along the axis of Vzz holds 1.81 electrons, and the two across it 1.91 each on average. These counts move charge from anions to cations, so they compare only between sites with like neighbours, and to about 0.03 electron. In our tests an imbalance of under 0.2 electron followed the gradient poorly.", "Where the asymmetry is near 1, Vzz's sign and axis say little.", "The remaining notes are on the crystal's structure and ground state.", "The magnetic order is undecided, since the lowest states are too close to rank with confidence. The spins lie 7.5 Å or more apart and hardly couple, so they would be paramagnetic at all but the lowest temperatures.", "The gap depends on the order: in r²SCAN+U+rVV10 and on the same k-points, another state, with opposed spins and no net moment, has a gap that is 0.19 eV wider."]}, "run_times": {"this_property": ["r²SCAN+U+rVV10 single point with electric field gradients (20 atoms, 64 k-points, spin-polarised): 53 s on 16 vCPUs (Intel Xeon).", "r²SCAN+U+rVV10 single point (20 atoms, 64 k-points, spin-polarised): 77 s on 16 vCPUs (Intel Xeon).", "Together these used 35 vCPU-minutes."]}}